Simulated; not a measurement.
{"formula": "Ba2TbSbO6", "space_group": "Fm-3m", "property": "band gap", "method": {"name": "HSE06, without phonons or spin–orbit coupling, but for the values that name the coupling", "program": "our DFT code"}, "notes": ["Real 4f levels can lie within the gap, and absorb light below it.", "The remaining notes are on the crystal's structure and ground state.", "Tb is calculated as trivalent, with its 4f electrons held in the core, so their moment and levels are left out. Its PAW file is pslibrary's, regenerated with an added f projector that was set by agreement with VASP.", "The ground state's values with spin–orbit coupling are our DFT code's without it, plus the changes that VASP finds in r²SCAN, since our DFT code can't add it with our PAW files that hold 4f electrons in the core."], "values": {"band_gap_eV": 5.66, "gap_type": "direct", "valence_top_at": "Γ", "conduction_bottom_at": "Γ", "least_direct_gap_eV": 5.66, "band_gap_with_spin_orbit_eV": 5.65, "least_direct_gap_with_spin_orbit_eV": 5.65}, "structure": {"cell": {"a": 8.458}, "sites": [["Ba", "8c", 0.25, 0.25, 0.25], ["Tb", "4a", 0, 0, 0], ["Sb", "4b", 0.5, 0.5, 0.5], ["O", "24e", 0.2646, 0, 0]], "relaxed_in": "r²SCAN", "starting_structure": "a measured one from the Crystallography Open Database"}, "ground_state": {"method": "r²SCAN", "program": "our DFT code", "energy_above_hull_meV_per_atom": 0, "band_gap_eV": 4.71, "band_gap_with_spin_orbit_eV": 4.7, "magnetic_order_without_4f_moments": "none"}, "notes_on_the_results": {"notes": ["The gap with spin–orbit coupling is HSE06's, less the 0.01 eV that the coupling takes from the gap in VASP's r²SCAN on this structure. That is only an estimate. The least direct gap with it is estimated in the same way. The coupling can't be added in our DFT code, since our PAW files with 4f electrons in the core are only scalar-relativistic."], "on_the_method": {"known_error": "In our tests on crystals other than halides to which it gave 4 to 6 eV, HSE06 missed 14 measured band gaps by 0.4 eV on average, nearly always too narrow, and 28 edges of absorption by as much, either way."}}, "run_times": {"this_property": ["Our DFT code, HSE06 single point with band energies (10 atoms, 4×4×4 k-mesh, bands at 1 k-point): 20 s on 16 vCPUs (AMD EPYC)."]}}